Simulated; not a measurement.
{"property": "hyperfine couplings of a paramagnetic defect, as ESR and ENDOR would see them", "host": "wurtzite GaN", "formula": "GaN", "defect": "Mn on a site of Ga", "symbol": "Mn_Ga", "charge": 1, "spin_S": "3/2", "method": "Every coupling is calculated by DFT, and not measured, in the plane-wave PAW program VASP 6.6.1 (a patched build), with the tensors as in Szász, Hornos, Marsman and Gali (Phys. Rev. B 88, 075202). Each is under its method's name: the screened hybrid HSE06; DD-PBE0, an unscreened hybrid with a share of 1/ε∞ = 0.184 of exact exchange (with ε∞ from r²SCAN in our DFT code); the meta-GGA r²SCAN; or the GGA PBEsol. With less exact exchange a trapped carrier tends to spread further. The cell has 156 sites, on r²SCAN's lattice from our DFT code, with the Γ point alone, a cutoff of 405 eV and the PAW files Ga_d_GW, Mn_pv and N. The starting structure and the spin came from an earlier search over sites, shapes and spins, in r²SCAN and HSE06 in our DFT code. HSE06 relaxed it at that spin, aiming at forces under 0.05 eV/Å. Each method was then made self-consistent at that one structure and spin, from HSE06's orbitals. To show the one k-point's error, which is probably smaller in the hybrids, PBEsol was also run on a 2×2×2 Monkhorst–Pack mesh. The contact term includes VASP's perturbative term for the core's polarisation at Mn and N, which VASP finds with a GGA's potential in every method. It leaves out the frozen core's polarisation at Ga. No zero-field splitting is given, since this method can't give one for spins on heavier atoms or on separate anions. The calculation is scalar-relativistic, with no spin–orbit coupling, and so has no g shift and no orbital term. It has no vibrations either. Nuclear spins, moments and abundances are from EasySpin's table, after Stone (IAEA INDC(NDS)-0658 and 0650).", "lab_check": "For transition-metal guests' own nuclei, the method missed its check against 28 measured couplings: HSE06's median error in a coupling's size was 39%, with 8 within 30%. DD-PBE0's was 39%, r²SCAN's 51% and PBEsol's 48%. Even the 16 d³ and d⁵ ions of V to Fe, which have little orbital moment, were all too small in size in HSE06, by 30 to 57%. The 5 d⁷ and d⁸ ions of Co, Ni and Cu, whose orbital term is left out, were all too large, by 15 to 216%. For nuclei other than transition-metal guests' own, the method passed its check against 73 measured couplings of 45 centres: HSE06's median error in a coupling's size was 7%, with 65 within 30%. DD-PBE0's was 7%, r²SCAN's 10% and PBEsol's 19%. HSE06's median error in 16 measured quadrupole couplings' sizes was 8%, and 58 of 71 centres had the point group of their source's model. Signs weren't checked, and many of the measured values were read from abstracts or from others' tables. Another 8 measured centres have no finished calculation.", "known_error": "In tests in HSE06 on a few centres, the largest coupling of the atom with the most spin changed by up to 7% in a cell twice as large (5 centres, in SiC, AlN, Si₃N₄ and HfO₂), by up to 3% with a higher cutoff and finer grids (9 centres), and by under 1% when relaxed further (10). In the first two of those tests, weaker couplings changed by up to 11% and 6%. All of those were at the Γ point. For five more centres in smaller cells of InGaZnO₄, In₂O₃ and ZnO, three of them at a mean-value point, the higher cutoff and finer grids changed none by over 4%. In narrower gaps the spin reaches further, and the errors are larger: for Se⁺ in Si, in PBEsol, 512 sites on a mesh changed the nearest Si's coupling by about 20%, and a weaker one by over a factor of two. Each PAW file was tested on a few small radicals or free ions, against all-electron X2C in PySCF in the same functional, with the coupling's operator by our own code. Each isotope below has VASP's error in a for the worst test with s-like spin, and for the worst with pure p or d spin, whose a comes from polarisation alone, where there was such a test. Those errors are percentages of the all-electron HSE06 value, and a positive one lies on the side away from zero. With p or d spin, much of r²SCAN's and PBEsol's difference from HSE06 in a is this error in the core's treatment, so b and the atoms' spins compare the functionals more fairly. The field gradients weren't tested in that way. Quadrupole couplings of B, Zn, Ga, Ge and In may be somewhat off. Searching 61 defects again, with three times the random moves, found a lower state at 7 of their 183 stable charges (4%).", "definitions": "Couplings are for H = S·A·I, with the state's whole spin S, and include the sign of the isotope's magnetic moment. The isotropic part a is the contact term. The axial part b is half of the dipolar principal value of largest size, so an axial tensor has a + 2b along its axis and a − b across it. At g = 2, 28.0 MHz splits a line by 1 mT. Vzz is the electric field gradient's principal value of largest size, and η is |Vxx − Vyy|/|Vzz|. In the methods other than HSE06, b and Vzz are from the principal values whose axes lie nearest to HSE06's. An atom's spin is the net spin, in electrons, of all the space that is nearer to it than to any other atom, so a vacancy's is shared among its neighbours. The parts by angular momentum are those within its PAW sphere, which misses much of a diffuse orbital and can take in some of a neighbour's. Places are in Å from the defect's middle. They and the axes are in the Cartesian frame of the primitive cell below. A small v is a vacancy.", "notes": ["Spin lies in the d shell of Mn. Except in high-spin d⁵ and octahedral d³, the missing orbital term can change its couplings by up to a factor of three, or even their sign."], "structure_in_HSE06": {"in_words": "One Mn lies on a 4-fold site of Ga, with 4 N at 1.87 to 1.91 Å.", "atoms_as_element_x_y_z_spin": ["Mn 0.00 0.00 0.00 3.11", "N -1.54 -0.90 -0.58 -0.11", "N -0.01 0.00 1.88 -0.10", "N 1.54 -0.97 -0.58 0.01", "N -0.07 1.82 -0.58 0.01"]}, "spin_on_all_atoms_by_element": {"HSE06": {"Ga": 0.1, "Mn": 3.11, "N": -0.21}, "DD-PBE0": {"Ga": 0.11, "Mn": 2.99, "N": -0.1}, "r²SCAN": {"Ga": 0.12, "Mn": 2.9, "N": -0.02}, "PBEsol": {"Ga": 0.14, "Mn": 2.7, "N": 0.16}, "PBEsol on the mesh": {"Ga": 0.14, "Mn": 2.69, "N": 0.17}}, "isotopes": {"⁵⁵Mn": {"I": "5/2", "γ/2π_MHz/T": 10.529, "Q_barn": 0.33, "natural_abundance_percent": 100.0, "tests_on_radicals": {"with pure d spin": {"all_electron_a_in_HSE06_MHz": -291, "VASP's_error_percent": {"HSE06": -9, "r²SCAN": 13, "PBEsol": 0}}}}, "⁶⁹Ga": {"I": "3/2", "γ/2π_MHz/T": 10.248, "Q_barn": 0.171, "natural_abundance_percent": 60.108, "tests_on_radicals": {"with s-like spin": {"all_electron_a_in_HSE06_MHz": 1783, "VASP's_error_percent": {"HSE06": -1, "r²SCAN": -3, "PBEsol": 0}}, "with pure p spin": {"all_electron_a_in_HSE06_MHz": -310, "VASP's_error_percent": {"HSE06": 22, "r²SCAN": 31, "PBEsol": 5}}, "VASP's_error_in_b_in_HSE06_percent": -2}}, "¹⁴N": {"I": "1", "γ/2π_MHz/T": 3.078, "Q_barn": 0.02044, "natural_abundance_percent": 99.632, "tests_on_radicals": {"with s-like spin": {"all_electron_a_in_HSE06_MHz": 127, "VASP's_error_percent": {"HSE06": 2, "r²SCAN": 13, "PBEsol": 5}}, "with pure p spin": {"all_electron_a_in_HSE06_MHz": 26.2, "VASP's_error_percent": {"HSE06": 6, "r²SCAN": 67, "PBEsol": 22}}, "VASP's_error_in_b_in_HSE06_percent": 3}}}, "about_the_shells": "No symmetry was imposed on the runs. The approximate point group has those of the crystal's operations that keep the nearby atoms within 0.07 Å (0.2 Å in a flexible network, if its bonds match), and the main spins and their couplings within 15%, in HSE06 or on a mesh if one was run. Spins and tensors are averaged over it, since the supercell and its k-point often have less symmetry than the defect. Where they split like nuclei by more than that, the group found is too low. A shell is the nuclei of one element that lie about as far from the defect's middle and whose principal values match within about 5% of the largest, by symmetry or by chance. Its values are their mean, and its place, neighbours and axis are those of one of them. Only the defect's own atoms, those with the most spin and the most strongly coupled are given, and none that lies nearly as close to the defect's image in the next cell. The values are for one frozen structure, whose spin can be gathered on fewer atoms than ESR finds. A real centre that hops or tunnels between like distortions shows their average, and one on another of the host's sites may differ.", "approximate_point_group": "Cs", "shells": [{"nucleus": "⁵⁵Mn", "count": 1, "role": "the defect's own and the one with the most spin in HSE06", "place_Å": "0.00 0.00 0.00", "neighbours": "4 N at 1.87 to 1.91 Å", "spin_on_each_atom": {"HSE06": 3.109, "DD-PBE0": 2.992, "r²SCAN": 2.895, "PBEsol": 2.699, "PBEsol on the mesh": 2.689}, "spin_in_its_sphere_in_HSE06": {"s": 0.022, "p": 0.026, "d": 3.01}, "isotropic_a_MHz": {"HSE06": -86.3, "DD-PBE0": -88.3, "r²SCAN": -67.2, "PBEsol": -85.2, "PBEsol on the mesh": -84.6}, "core's_part_of_a_in_HSE06_MHz": -255, "axial_b_MHz": {"HSE06": -27.9, "DD-PBE0": -28.2, "r²SCAN": -26.1, "PBEsol": -28.0, "PBEsol on the mesh": -28.1}, "principal_values_in_HSE06_MHz": [-142, -67.3, -49.5], "axis_of_b_in_HSE06": "0.50 0.29 0.82", "quadrupole_coupling_eQVzz/h_MHz": {"HSE06": 73.6, "DD-PBE0": 72.8, "r²SCAN": 67.7, "PBEsol": 68.9, "PBEsol on the mesh": 68.9}, "η_in_HSE06": 0.86}, {"nucleus": "⁶⁹Ga", "count": 2, "place_Å": "-1.59 -2.79 0.04", "from_the_nearest_atom_with_the_most_spin_Å": 3.21, "neighbours": "4 N at 1.93 to 2.00 Å", "spin_on_each_atom": {"HSE06": 0.01, "DD-PBE0": 0.011, "r²SCAN": 0.012, "PBEsol": 0.014, "PBEsol on the mesh": 0.014}, "spin_in_its_sphere_in_HSE06": {"s": 0.004, "p": 0.007}, "isotropic_a_MHz": {"HSE06": 26.3, "DD-PBE0": 26.3, "r²SCAN": 30.0, "PBEsol": 30.4, "PBEsol on the mesh": 32.4}, "axial_b_MHz": {"HSE06": 1.52, "DD-PBE0": 1.63, "r²SCAN": 1.76, "PBEsol": 1.97, "PBEsol on the mesh": 1.95}, "principal_values_in_HSE06_MHz": [29.3, 25.0, 24.6], "axis_of_b_in_HSE06": "0.12 0.94 -0.31", "quadrupole_coupling_eQVzz/h_MHz": {"HSE06": 16.1, "DD-PBE0": 15.9, "r²SCAN": 15.1, "PBEsol": 15.1, "PBEsol on the mesh": 15.1}, "η_in_HSE06": 0.26}, {"nucleus": "⁶⁹Ga", "count": 2, "place_Å": "1.60 -0.95 2.60", "from_the_nearest_atom_with_the_most_spin_Å": 3.2, "neighbours": "4 N at 1.93 to 2.00 Å", "spin_on_each_atom": {"HSE06": 0.009, "DD-PBE0": 0.009, "r²SCAN": 0.011, "PBEsol": 0.012, "PBEsol on the mesh": 0.012}, "spin_in_its_sphere_in_HSE06": {"s": 0.004, "p": 0.007}, "isotropic_a_MHz": {"HSE06": 21.9, "DD-PBE0": 21.8, "r²SCAN": 25.2, "PBEsol": 25.3, "PBEsol on the mesh": 26.0}, "axial_b_MHz": {"HSE06": 1.48, "DD-PBE0": 1.61, "r²SCAN": 1.75, "PBEsol": 2.03, "PBEsol on the mesh": 2.0}, "principal_values_in_HSE06_MHz": [24.9, 20.6, 20.3], "axis_of_b_in_HSE06": "0.78 -0.43 0.47", "quadrupole_coupling_eQVzz/h_MHz": {"HSE06": 16.5, "DD-PBE0": 16.3, "r²SCAN": 15.6, "PBEsol": 15.6, "PBEsol on the mesh": 15.7}, "η_in_HSE06": 0.42}, {"nucleus": "⁶⁹Ga", "count": 2, "place_Å": "1.58 -2.82 0.04", "from_the_nearest_atom_with_the_most_spin_Å": 3.23, "neighbours": "4 N at 1.93 to 1.95 Å", "spin_on_each_atom": {"HSE06": 0.013, "DD-PBE0": 0.014, "r²SCAN": 0.015, "PBEsol": 0.017, "PBEsol on the mesh": 0.017}, "spin_in_its_sphere_in_HSE06": {"s": 0.004, "p": 0.007, "d": 0.003}, "isotropic_a_MHz": {"HSE06": 20.3, "DD-PBE0": 21.1, "r²SCAN": 23.7, "PBEsol": 26.9, "PBEsol on the mesh": 28.5}, "axial_b_MHz": {"HSE06": 1.66, "DD-PBE0": 1.75, "r²SCAN": 1.81, "PBEsol": 2.0, "PBEsol on the mesh": 1.98}, "principal_values_in_HSE06_MHz": [23.6, 19.1, 18.1], "axis_of_b_in_HSE06": "0.05 0.93 -0.36", "quadrupole_coupling_eQVzz/h_MHz": {"HSE06": 7.25, "DD-PBE0": 7.31, "r²SCAN": 7.15, "PBEsol": 7.26, "PBEsol on the mesh": 7.23}, "η_in_HSE06": 0.68}, {"nucleus": "⁶⁹Ga", "count": 1, "place_Å": "-1.60 -0.92 -2.60", "from_the_nearest_atom_with_the_most_spin_Å": 3.18, "neighbours": "4 N at 1.93 to 2.02 Å", "spin_on_each_atom": {"HSE06": 0.005, "DD-PBE0": 0.006, "r²SCAN": 0.007, "PBEsol": 0.008, "PBEsol on the mesh": 0.008}, "spin_in_its_sphere_in_HSE06": {"s": 0.003, "p": 0.004, "d": -0.001}, "isotropic_a_MHz": {"HSE06": 19.8, "DD-PBE0": 19.2, "r²SCAN": 21.4, "PBEsol": 20.3, "PBEsol on the mesh": 19.2}, "axial_b_MHz": {"HSE06": 1.02, "DD-PBE0": 1.08, "r²SCAN": 1.17, "PBEsol": 1.3, "PBEsol on the mesh": 1.32}, "principal_values_in_HSE06_MHz": [21.8, 18.9, 18.7], "axis_of_b_in_HSE06": "0.37 0.21 0.91", "quadrupole_coupling_eQVzz/h_MHz": {"HSE06": 22.6, "DD-PBE0": 22.3, "r²SCAN": 21.5, "PBEsol": 21.4, "PBEsol on the mesh": 21.5}, "η_in_HSE06": 0.05}, {"nucleus": "⁶⁹Ga", "count": 1, "place_Å": "-1.63 -0.94 2.60", "from_the_nearest_atom_with_the_most_spin_Å": 3.21, "neighbours": "4 N at 1.93 to 2.01 Å", "spin_on_each_atom": {"HSE06": 0.007, "DD-PBE0": 0.007, "r²SCAN": 0.009, "PBEsol": 0.009, "PBEsol on the mesh": 0.009}, "spin_in_its_sphere_in_HSE06": {"s": 0.003, "p": 0.005}, "isotropic_a_MHz": {"HSE06": 18.3, "DD-PBE0": 17.3, "r²SCAN": 19.5, "PBEsol": 16.7, "PBEsol on the mesh": 17.1}, "axial_b_MHz": {"HSE06": 1.08, "DD-PBE0": 1.16, "r²SCAN": 1.26, "PBEsol": 1.37, "PBEsol on the mesh": 1.34}, "principal_values_in_HSE06_MHz": [20.5, 17.3, 17.2], "axis_of_b_in_HSE06": "0.74 0.42 -0.53", "quadrupole_coupling_eQVzz/h_MHz": {"HSE06": 19.0, "DD-PBE0": 18.9, "r²SCAN": 18.1, "PBEsol": 18.5, "PBEsol on the mesh": 18.6}, "η_in_HSE06": 0.31}, {"nucleus": "⁶⁹Ga", "count": 2, "place_Å": "1.57 -0.94 -2.58", "from_the_nearest_atom_with_the_most_spin_Å": 3.16, "neighbours": "4 N at 1.93 to 2.00 Å", "spin_on_each_atom": {"HSE06": 0.004, "DD-PBE0": 0.005, "r²SCAN": 0.005, "PBEsol": 0.007, "PBEsol on the mesh": 0.007}, "spin_in_its_sphere_in_HSE06": {"s": 0.002, "p": 0.002}, "isotropic_a_MHz": {"HSE06": 13.7, "DD-PBE0": 13.5, "r²SCAN": 14.7, "PBEsol": 14.9, "PBEsol on the mesh": 14.5}, "axial_b_MHz": {"HSE06": 0.76, "DD-PBE0": 0.8, "r²SCAN": 0.81, "PBEsol": 1.0, "PBEsol on the mesh": 1.02}, "principal_values_in_HSE06_MHz": [15.2, 13.2, 12.8], "axis_of_b_in_HSE06": "-0.40 0.25 0.88", "quadrupole_coupling_eQVzz/h_MHz": {"HSE06": 16.0, "DD-PBE0": 16.1, "r²SCAN": 15.8, "PBEsol": 15.8, "PBEsol on the mesh": 15.8}, "η_in_HSE06": 0.2}, {"nucleus": "¹⁴N", "count": 1, "place_Å": "-0.01 0.00 1.88", "from_the_nearest_atom_with_the_most_spin_Å": 1.88, "neighbours": "1 Mn at 1.88 Å and 3 Ga at 2.00 to 2.01 Å", "spin_on_each_atom": {"HSE06": -0.101, "DD-PBE0": -0.07, "r²SCAN": -0.042, "PBEsol": 0.0, "PBEsol on the mesh": -0.001}, "spin_in_its_sphere_in_HSE06": {"s": -0.006, "p": -0.088}, "isotropic_a_MHz": {"HSE06": -4.0, "DD-PBE0": -3.24, "r²SCAN": -2.13, "PBEsol": -2.02, "PBEsol on the mesh": -2.07}, "core's_part_of_a_in_HSE06_MHz": 2.06, "axial_b_MHz": {"HSE06": -2.44, "DD-PBE0": -2.08, "r²SCAN": -1.74, "PBEsol": -1.33, "PBEsol on the mesh": -1.36}, "principal_values_in_HSE06_MHz": [-8.89, -2.3, -0.82], "axis_of_b_in_HSE06": "0.07 0.04 1.00", "quadrupole_coupling_eQVzz/h_MHz": {"HSE06": 1.43, "DD-PBE0": 1.29, "r²SCAN": 1.12, "PBEsol": 0.85, "PBEsol on the mesh": 0.86}, "η_in_HSE06": 0.33}], "agreement_between_methods": {"about": "Each is against HSE06. The overlap is 1 − Σ|s − s′|/Σ(|s| + |s′|) over all atoms, and is 1 where their spins are the same. The counts and the mean are over the shells above that have a principal value of 5 MHz or more in HSE06, and the mean is of the changes' sizes, in the principal value whose axis lies nearest to that of HSE06's largest.", "DD-PBE0": {"overlap_of_the_atoms'_spins": 0.97, "shells_with_the_same_sign_of_a": "8 of 8", "same_strongest_shell": true, "mean_change_in_the_largest_principal_value_percent": 4}, "r²SCAN": {"overlap_of_the_atoms'_spins": 0.94, "shells_with_the_same_sign_of_a": "8 of 8", "same_strongest_shell": true, "mean_change_in_the_largest_principal_value_percent": 15}, "PBEsol": {"overlap_of_the_atoms'_spins": 0.88, "shells_with_the_same_sign_of_a": "8 of 8", "same_strongest_shell": true, "mean_change_in_the_largest_principal_value_percent": 17}}, "host_crystal": {"space_group": "P6_3mc", "primitive_cell_Å": ["3.1839 0.0000 0.0000", "-1.5920 2.7574 0.0000", "0.0000 0.0000 5.1846"], "supercell_matrix": [[3, -1, 1], [-2, -3, 2], [1, -2, -2]], "nearest_image_Å": 12.6}, "run_times": ["a rough start in PBEsol or PBEsol+U, an HSE06 relaxation, and the couplings in HSE06 and then in the three other methods, and in PBEsol on a mesh, in VASP (156 atoms): 13,839 s on 32 vCPUs (AMD EPYC)."]}